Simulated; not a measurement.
{"material": "amorphous Si₀.₆Ga₀.₄O₁.₈ on monolayer MoS₂", "family": "amorphous insulators on monolayer channels", "design": {"channel": "MoS2", "host": "Si", "guest": "Ga", "share": 0.4, "nitrogen": 0}, "what": "one periodic stack of amorphous Si₀.₆Ga₀.₄O₁.₈ and monolayer MoS₂, with two interfaces", "formula": "Ga18Mo12H8O85S24Si27", "method": "A stack is periodic, with one perfect trigonal prismatic sheet of 12 formula units between the two faces of a film of the insulator. The film was melted and quenched alone by the learned potential PET-MAD, with every mass set to 25 u, and four hydrogens on each face, which extra anions balance (two H₂O in an oxide). Restraints kept it within 21 Å, the anions apart, and each hydrogen on an anion near its face. That potential, with D3's dispersion, laid the sheet on the film and set the stack's height. Then r²SCAN+rVV10 relaxed its atoms for up to about eight steps at Γ, and r²SCAN at one other k-point lined up the sheet and the film's middle by the potentials at their atoms. The insulator's edges are medians over 6 cells of the glass alone, which PET-MAD quenched and r²SCAN relaxed. They are from PBE0 with 1/ε∞ of exact exchange, in one snapshot of PET-MAD's zero-point and 300 K vibrations. The sheet is cut from the 2H crystal, as r²SCAN+rVV10 relaxes that. Its edges are the free sheet's in HSE06, each moved as spin–orbit coupling moves r²SCAN's. The code is our DFT code, but for the crystal, the spin–orbit shifts and the glass's ε∞, which are VASP's.", "check_against_measurements": {"summary": "This method failed its check, against 20 barriers for holes by photoemission on MoS₂ and WS₂ of one or more layers. A change of insulator was 1.31 eV off (root mean square), where 0.5 was allowed and predicting no change gives 1.28. The values were 1.0 eV off, and the worst, one each of TiO₂ and ZnO, 2.5 eV. Three changes of channel on silica were 0.95 eV off, against 0.57. Six conduction edges by internal photoemission were from 0.4 eV too low to 1.4 eV too high. These figures are from before hydrogen was tethered to the anions in the melt. The channel's gap, which the barrier for electrons subtracts, is unchecked, as are the density, the permittivity and the bonds.", "properties": {}}, "caveats": ["The barriers rest on the dipoles of the film's faces, which the potential and the assumed amount of hydrogen set, and the standard errors leave that out. The potential feels no long-range field, and nothing keeps a film unpolarised. So a stack's barriers are for the film's middle, between faces whose own can differ by 2 eV. An insulator that is grown on a sheet may meet it quite differently, and its screening of the sheet's gap isn't included.", "A stack has a gap if r²SCAN gives it over 0.3 eV at its one k-point. The others are averaged in, and the mean is unsound if they are the majority.", "By our own rule, a cell is partly crystallised if its cations' strongest Bragg peak is over half a perfect crystal's. Glassy ones have 0.15 to 0.4 of it, and some lie between.", "The hybrid's gaps of these glasses can miss those of real films by about 2 eV either way. Silica's is 9.9 eV against a measured 8.9 (Afanas'ev and Stesmans, 2000).", "The quick quench leaves defects in some films, such as molecules of water, or silicon with under four anions."], "against_photoemission": "This very pair wasn't compared. In the check's SiO₂ on monolayer MoS₂, the insulator's conduction edge over the channel's valence edge is 1.41 eV above one group's measured value. In the check's SiO₂ on multilayer MoS₂, the insulator's conduction edge over the channel's valence edge is 0.97 eV above one group's measured value. This design may miss by another amount.", "this_stack": {"electron_barrier_ev": 1.336, "hole_barrier_ev": 3.891, "r2scan_gap_at_one_k_point_ev": 2.129}, "mean_of_all_stacks": {"electron_barrier_ev": 1.469, "hole_barrier_ev": 3.758, "percent_with_a_gap": 100.0}, "partly_crystallised": false, "strongest_bragg_peak_of_the_cations": 0.273, "closest_pair_across_without_hydrogen": {"atoms": "S–O", "angstrom": 3.02}, "hydrogens_on_no_anion": 0, "oxygens_with_two_or_more_hydrogens": 0, "silicons_with_under_four_anions": 0, "quench_ps": 13.8, "structure_from_learned_potential": {"lattice_angstrom": [[11.0, 0.0, 0.0], [-5.5, 9.526, 0.0], [0.0, 0.0, 27.826]], "sites_fractional": [["Mo", 0.1719, 0.6623, 0.0644], ["S", 0.8396, 0.3281, 0.0088], ["S", 0.8389, 0.3294, 0.1199], ["Mo", 0.338, 0.9951, 0.0643], ["S", 0.0064, 0.6634, 0.0086], ["S", 0.005, 0.6623, 0.1201], ["Mo", 0.1702, 0.1601, 0.0635], ["S", 0.8387, 0.8279, 0.008], ["S", 0.8387, 0.8274, 0.1197], ["Mo", 0.339, 0.4959, 0.0636], ["S", 0.0042, 0.1613, 0.0081], ["S", 0.0047, 0.1609, 0.1199], ["Mo", 0.5051, 0.8278, 0.064], ["S", 0.1713, 0.4955, 0.0083], ["S", 0.1725, 0.4952, 0.1201], ["Mo", 0.5059, 0.328, 0.0632], ["S", 0.1717, 0.9946, 0.008], ["S", 0.1711, 0.9956, 0.1199], ["Mo", 0.672, 0.6612, 0.0638], ["S", 0.3381, 0.3283, 0.0078], ["S", 0.3377, 0.327, 0.118], ["Mo", 0.8381, 0.994, 0.0641], ["S", 0.5059, 0.6622, 0.0079], ["S", 0.5058, 0.6618, 0.1198], ["Mo", 0.6717, 0.1616, 0.0641], ["S", 0.3386, 0.8284, 0.0085], ["S", 0.3392, 0.8289, 0.1203], ["Mo", 0.8392, 0.4956, 0.0638], ["S", 0.5049, 0.1607, 0.008], ["S", 0.5054, 0.1627, 0.1199], ["Mo", 0.0055, 0.8286, 0.0641], ["S", 0.6728, 0.4953, 0.0076], ["S", 0.6713, 0.4945, 0.1195], ["Mo", 0.0053, 0.3281, 0.0643], ["S", 0.6714, 0.9946, 0.0082], ["S", 0.6709, 0.9948, 0.1196], ["O", 0.2825, 0.2923, 0.798], ["Ga", 0.12, 0.1824, 0.7692], ["O", 0.1375, 0.8896, 0.6611], ["O", 0.1541, 0.4867, 0.5926], ["Ga", 0.1431, 0.3115, 0.4038], ["O", 0.8942, 0.9589, 0.6622], ["Si", 0.3414, 0.3009, 0.5549], ["Si", 0.0143, 0.2711, 0.2962], ["O", 0.4161, 0.9844, 0.3751], ["O", 0.0088, 0.5274, 0.7639], ["O", 0.4018, 0.4243, 0.2237], ["O", 0.1382, 0.3371, 0.2557], ["O", 0.7947, 0.1296, 0.5838], ["O", 0.358, 0.7481, 0.3252], ["Ga", 0.4437, 0.1791, 0.362], ["Ga", 0.9476, 0.013, 0.3241], ["Ga", 0.5159, 0.0421, 0.4365], ["O", 0.2213, 0.696, 0.82], ["Si", 0.6185, 0.9333, 0.7778], ["O", 0.7494, 0.4456, 0.8414], ["O", 0.6421, 0.9042, 0.3587], ["O", 0.486, 0.4123, 0.8633], ["O", 0.2236, 0.3428, 0.5373], ["O", 0.5059, 0.9074, 0.2492], ["O", 0.1908, 0.8553, 0.3222], ["Ga", 0.814, 0.5837, 0.7976], ["Ga", 0.8817, 0.1778, 0.8218], ["O", 0.7343, 0.6053, 0.2357], ["O", 0.3236, 0.612, 0.2449], ["O", 0.8439, 0.4851, 0.3904], ["Ga", 0.6677, 0.4169, 0.4074], ["O", 0.5476, 0.11, 0.5605], ["Si", 0.1849, 0.5193, 0.6485], ["O", 0.7382, 0.6564, 0.5171], ["Si", 0.5587, 0.9994, 0.6777], ["O", 0.8781, 0.989, 0.3951], ["Si", 0.0803, 0.7506, 0.5427], ["O", 0.0722, 0.1774, 0.4495], ["O", 0.2468, 0.5404, 0.7553], ["Si", 0.2074, 0.9896, 0.2906], ["Ga", 0.705, 0.0231, 0.2381], ["O", 0.5056, 0.415, 0.5407], ["O", 0.6273, 0.6504, 0.6909], ["O", 0.9327, 0.519, 0.9135], ["O", 0.6504, 0.9969, 0.4448], ["Si", 0.4315, 0.7551, 0.2731], ["Si", 0.6447, 0.4913, 0.5065], ["O", 0.7175, 0.1822, 0.2177], ["Ga", 0.186, 0.8731, 0.4466], ["O", 0.0889, 0.9507, 0.4234], ["Si", 0.8458, 0.8169, 0.5293], ["O", 0.7601, 0.435, 0.5092], ["O", 0.8806, 0.9218, 0.4833], ["O", 0.2084, 0.6754, 0.6565], ["O", 0.8001, 0.8186, 0.3167], ["O", 0.696, 0.0406, 0.8207], ["O", 0.5943, 0.4745, 0.4519], ["Si", 0.8774, 0.441, 0.5471], ["O", 0.6934, 0.2761, 0.9136], ["O", 0.4798, 0.7841, 0.79], ["O", 0.76, 0.9069, 0.2136], ["O", 0.463, 0.3813, 0.698], ["O", 0.3503, 0.5434, 0.8387], ["O", 0.2025, 0.7937, 0.737], ["O", 0.2711, 0.9887, 0.2382], ["O", 0.3612, 0.9783, 0.4748], ["O", 0.9961, 0.7324, 0.8004], ["O", 0.6339, 0.9104, 0.6564], ["O", 0.8013, 0.1818, 0.3791], ["Si", 0.4052, 0.437, 0.8193], ["Si", 0.643, 0.7675, 0.3387], ["O", 0.6354, 0.1488, 0.6516], ["O", 0.8812, 0.1113, 0.284], ["O", 0.7811, 0.3506, 0.5915], ["Ga", 0.1408, 0.5891, 0.4501], ["O", 0.982, 0.5996, 0.5669], ["Si", 0.1501, 0.4403, 0.5372], ["Si", 0.296, 0.8299, 0.3548], ["Si", 0.8217, 0.3896, 0.8796], ["O", 0.0426, 0.9918, 0.7495], ["Si", 0.0787, 0.4384, 0.7427], ["O", 0.9776, 0.0797, 0.8236], ["Ga", 0.3657, 0.0284, 0.5425], ["O", 0.0576, 0.4185, 0.6853], ["O", 0.5851, 0.0108, 0.735], ["O", 0.9689, 0.3835, 0.3098], ["O", 0.0854, 0.7111, 0.4836], ["Si", 0.3289, 0.6439, 0.8015], ["Si", 0.9898, 0.0118, 0.4418], ["O", 0.5628, 0.7263, 0.2863], ["O", 0.3057, 0.4801, 0.6627], ["O", 0.7252, 0.5161, 0.7411], ["O", 0.5168, 0.5322, 0.7769], ["Si", 0.2301, 0.821, 0.6793], ["Si", 0.4431, 0.467, 0.3612], ["Si", 0.7444, 0.0263, 0.3971], ["O", 0.2165, 0.7482, 0.4052], ["Si", 0.5853, 0.5182, 0.7259], ["O", 0.2368, 0.8494, 0.5616], ["Ga", 0.8963, 0.9076, 0.7935], ["O", 0.7728, 0.8517, 0.5717], ["O", 0.394, 0.93, 0.6687], ["Si", 0.6832, 0.1816, 0.5952], ["Si", 0.3035, 0.4567, 0.2586], ["Si", 0.3231, 0.3411, 0.6668], ["O", 0.0579, 0.9789, 0.2854], ["O", 0.5309, 0.3809, 0.3562], ["O", 0.7404, 0.8985, 0.7558], ["O", 0.3308, 0.4047, 0.4034], ["O", 0.3098, 0.1331, 0.3202], ["O", 0.0131, 0.2803, 0.7663], ["O", 0.9812, 0.3876, 0.5233], ["O", 0.3341, 0.2908, 0.6137], ["O", 0.9994, 0.839, 0.5431], ["Ga", 0.7478, 0.7682, 0.2484], ["Si", 0.1093, 0.6938, 0.7806], ["Ga", 0.7242, 0.8337, 0.6928], ["O", 0.7747, 0.7323, 0.8195], ["O", 0.2988, 0.1477, 0.5353], ["O", 0.2352, 0.5629, 0.4978], ["Ga", 0.9071, 0.3731, 0.3714], ["O", 0.0722, 0.436, 0.4095], ["O", 0.9111, 0.3253, 0.8557], ["Ga", 0.7942, 0.9858, 0.6106], ["O", 0.0721, 0.2192, 0.3434], ["O", 0.187, 0.2034, 0.6938], ["O", 0.362, 0.4622, 0.3122], ["O", 0.5616, 0.2175, 0.4132], ["O", 0.5687, 0.6301, 0.3714], ["Ga", 0.0758, 0.0036, 0.6831], ["H", 0.3643, 0.3743, 0.1939], ["H", 0.7877, 0.2643, 0.2343], ["H", 0.3556, 0.9821, 0.237], ["H", 0.6383, 0.5394, 0.2265], ["H", 0.6039, 0.2219, 0.898], ["H", 0.6773, 0.7034, 0.8126], ["H", 0.5759, 0.4177, 0.857], ["H", 0.0285, 0.5406, 0.9107]]}, "structure_after_r2scan": {"lattice_angstrom": [[11.0, 0.0, 0.0], [-5.5, 9.526, 0.0], [0.0, 0.0, 27.826]], "sites_fractional": [["Mo", 0.1785, 0.6671, 0.0666], ["S", 0.8462, 0.3339, 0.0103], ["S", 0.8454, 0.334, 0.1222], ["Mo", 0.3448, 0.0004, 0.066], ["S", 0.0128, 0.6676, 0.0104], ["S", 0.0116, 0.6672, 0.1225], ["Mo", 0.1768, 0.1654, 0.0653], ["S", 0.845, 0.8336, 0.0099], ["S", 0.8452, 0.8326, 0.1218], ["Mo", 0.3453, 0.501, 0.0656], ["S", 0.0102, 0.1664, 0.0097], ["S", 0.0115, 0.166, 0.1223], ["Mo", 0.5117, 0.8337, 0.0663], ["S", 0.1778, 0.5007, 0.01], ["S", 0.179, 0.4999, 0.1224], ["Mo", 0.5123, 0.3332, 0.0651], ["S", 0.1781, 0.9994, 0.0095], ["S", 0.1779, 0.0005, 0.1219], ["Mo", 0.6782, 0.6664, 0.0658], ["S", 0.3445, 0.3335, 0.0093], ["S", 0.3442, 0.3318, 0.1202], ["Mo", 0.8446, 1.0, 0.0662], ["S", 0.512, 0.6678, 0.0098], ["S", 0.512, 0.6667, 0.1223], ["Mo", 0.6784, 0.1674, 0.0659], ["S", 0.3448, 0.8332, 0.0102], ["S", 0.3451, 0.8343, 0.1226], ["Mo", 0.8457, 0.5006, 0.066], ["S", 0.5114, 0.1658, 0.0096], ["S", 0.5117, 0.1675, 0.122], ["Mo", 0.012, 0.8335, 0.066], ["S", 0.6797, 0.5006, 0.0093], ["S", 0.6776, 0.4991, 0.1217], ["Mo", 0.012, 0.3334, 0.0663], ["S", 0.678, 0.0002, 0.01], ["S", 0.6782, 0.0015, 0.122], ["O", 0.2781, 0.2893, 0.7967], ["Ga", 0.1136, 0.1788, 0.7693], ["O", 0.1357, 0.8877, 0.6605], ["O", 0.1488, 0.4821, 0.5927], ["Ga", 0.1437, 0.3108, 0.4039], ["O", 0.8927, 0.9556, 0.6612], ["Si", 0.3383, 0.2995, 0.5538], ["Si", 0.0192, 0.2706, 0.2963], ["O", 0.4173, 0.9833, 0.3742], ["O", 0.005, 0.5265, 0.7635], ["O", 0.4086, 0.4261, 0.2249], ["O", 0.1412, 0.332, 0.2551], ["O", 0.7932, 0.1314, 0.5846], ["O", 0.3568, 0.7443, 0.3252], ["Ga", 0.4466, 0.1794, 0.3594], ["Ga", 0.9482, 0.0122, 0.3227], ["Ga", 0.5169, 0.0428, 0.4351], ["O", 0.2184, 0.6945, 0.8194], ["Si", 0.6164, 0.9297, 0.7776], ["O", 0.7457, 0.4413, 0.8403], ["O", 0.6417, 0.9057, 0.3572], ["O", 0.4838, 0.4091, 0.8611], ["O", 0.2209, 0.3422, 0.5364], ["O", 0.4989, 0.9024, 0.2484], ["O", 0.1906, 0.854, 0.3223], ["Ga", 0.8117, 0.5799, 0.7968], ["Ga", 0.8779, 0.1742, 0.8231], ["O", 0.7375, 0.6066, 0.2377], ["O", 0.3206, 0.6071, 0.2448], ["O", 0.8441, 0.484, 0.39], ["Ga", 0.6677, 0.4163, 0.4067], ["O", 0.5453, 0.1097, 0.5609], ["Si", 0.1804, 0.5159, 0.6486], ["O", 0.7352, 0.6538, 0.5188], ["Si", 0.5571, 0.9982, 0.6776], ["O", 0.8779, 0.9905, 0.394], ["Si", 0.0784, 0.7508, 0.5416], ["O", 0.0704, 0.1756, 0.4495], ["O", 0.2423, 0.5383, 0.7547], ["Si", 0.2077, 0.9853, 0.2887], ["Ga", 0.6967, 0.0213, 0.2376], ["O", 0.5021, 0.4124, 0.5393], ["O", 0.6238, 0.6489, 0.6899], ["O", 0.9285, 0.5227, 0.9107], ["O", 0.6518, 0.9984, 0.4437], ["Si", 0.4278, 0.7506, 0.2725], ["Si", 0.6429, 0.4902, 0.506], ["O", 0.6969, 0.1803, 0.2279], ["Ga", 0.1868, 0.8745, 0.4452], ["O", 0.0903, 0.9524, 0.4217], ["Si", 0.8437, 0.816, 0.5283], ["O", 0.7572, 0.4326, 0.5086], ["O", 0.8781, 0.9142, 0.4807], ["O", 0.2052, 0.6727, 0.6561], ["O", 0.7996, 0.8193, 0.3161], ["O", 0.6939, 0.0356, 0.8207], ["O", 0.5966, 0.4771, 0.4511], ["Si", 0.8744, 0.4396, 0.5467], ["O", 0.6928, 0.2653, 0.9108], ["O", 0.4767, 0.7809, 0.7892], ["O", 0.7573, 0.9091, 0.2145], ["O", 0.4607, 0.3789, 0.6965], ["O", 0.3472, 0.5407, 0.8378], ["O", 0.2008, 0.7924, 0.7365], ["O", 0.262, 0.9739, 0.2358], ["O", 0.3619, 0.9797, 0.4737], ["O", 0.993, 0.7325, 0.7989], ["O", 0.6334, 0.9105, 0.6561], ["O", 0.7999, 0.1828, 0.3776], ["Si", 0.4014, 0.4343, 0.8178], ["Si", 0.6428, 0.7684, 0.3377], ["O", 0.6328, 0.1486, 0.652], ["O", 0.8852, 0.1129, 0.2839], ["O", 0.7781, 0.3515, 0.5916], ["Ga", 0.139, 0.5894, 0.4496], ["O", 0.9807, 0.5989, 0.5654], ["Si", 0.1455, 0.4382, 0.5371], ["Si", 0.2963, 0.8283, 0.3543], ["Si", 0.8194, 0.387, 0.8789], ["O", 0.038, 0.9891, 0.7486], ["Si", 0.074, 0.4359, 0.7428], ["O", 0.9735, 0.0755, 0.8229], ["Ga", 0.3646, 0.0284, 0.5413], ["O", 0.0526, 0.4157, 0.6852], ["O", 0.5839, 0.0083, 0.7348], ["O", 0.9803, 0.3877, 0.3103], ["O", 0.0837, 0.7129, 0.4824], ["Si", 0.3253, 0.6416, 0.801], ["Si", 0.9886, 0.0105, 0.4403], ["O", 0.5614, 0.7252, 0.2856], ["O", 0.3013, 0.4768, 0.6627], ["O", 0.7222, 0.5141, 0.7402], ["O", 0.5123, 0.53, 0.7752], ["Si", 0.2281, 0.8189, 0.679], ["Si", 0.443, 0.4682, 0.3614], ["Si", 0.7447, 0.0277, 0.3956], ["O", 0.218, 0.7483, 0.405], ["Si", 0.5823, 0.5161, 0.7247], ["O", 0.235, 0.8497, 0.5605], ["Ga", 0.8939, 0.9021, 0.7935], ["O", 0.7728, 0.8581, 0.5694], ["O", 0.3924, 0.9269, 0.6683], ["Si", 0.6809, 0.1823, 0.5956], ["Si", 0.3051, 0.4541, 0.2584], ["Si", 0.3198, 0.3384, 0.666], ["O", 0.0597, 0.978, 0.2852], ["O", 0.53, 0.3816, 0.356], ["O", 0.7381, 0.8944, 0.7554], ["O", 0.3317, 0.4075, 0.4041], ["O", 0.3182, 0.1315, 0.3156], ["O", 0.0086, 0.2778, 0.7662], ["O", 0.9763, 0.3834, 0.5235], ["O", 0.3313, 0.29, 0.6125], ["O", 0.997, 0.8386, 0.543], ["Ga", 0.7453, 0.7677, 0.2473], ["Si", 0.1068, 0.693, 0.7801], ["Ga", 0.723, 0.832, 0.6922], ["O", 0.7699, 0.7267, 0.8186], ["O", 0.2952, 0.1459, 0.5342], ["O", 0.2297, 0.5632, 0.4985], ["Ga", 0.9097, 0.3741, 0.3703], ["O", 0.0709, 0.434, 0.4104], ["O", 0.9129, 0.3249, 0.856], ["Ga", 0.7933, 0.9869, 0.6105], ["O", 0.0766, 0.2185, 0.3437], ["O", 0.1837, 0.2009, 0.6927], ["O", 0.3605, 0.4614, 0.3127], ["O", 0.5601, 0.2173, 0.412], ["O", 0.5684, 0.6317, 0.371], ["Ga", 0.0742, 0.002, 0.6827], ["H", 0.3742, 0.3764, 0.1946], ["H", 0.7876, 0.2639, 0.2284], ["H", 0.3484, 0.9711, 0.2332], ["H", 0.6447, 0.537, 0.2266], ["H", 0.5984, 0.2433, 0.9043], ["H", 0.6725, 0.6985, 0.8118], ["H", 0.5738, 0.4152, 0.8545], ["H", 0.0204, 0.535, 0.9153]]}, "definitions": "The barrier for holes is the channel's valence edge less the insulator's, and that for electrons is the insulator's conduction edge less the channel's. By our own rule, the glass's valence edge passes over one filled level for every 20 anions, which in oxides usually puts it 0.2 to 0.7 eV under the highest, and with nitrogen can put it further. Its conduction edge passes over up to as many empty levels that are spread over fewer than ten atoms.", "run_times": ["r²SCAN and HSE06 on the channel in our DFT code, 2 runs (3 to 12 atoms): 8 to 30 s each on 16 vCPUs (AMD EPYC, Intel Xeon).", "melt, quench and vibrations of the glass with PET-MAD, 6 runs (112 atoms): 2,393 to 4,398 s each on 4 vCPUs (AMD EPYC).", "r²SCAN relaxation of the glass in our DFT code, 6 runs (112 atoms): 117 to 2,294 s each on 16 vCPUs (AMD EPYC, Intel Xeon).", "levels of the glass in our DFT code, once with HSE06 and twice with dielectric-dependent PBE0, 6 runs (112 atoms): 257 to 358 s each on 16 vCPUs (AMD EPYC).", "melt and quench of the film with PET-MAD, 16 runs (138 atoms): 972 to 2,376 s each on 4 vCPUs (AMD EPYC, Intel Xeon).", "relaxation of the sheet on the film with PET-MAD and D3, 16 runs (174 atoms): 334 to 1,632 s each on 4 vCPUs (AMD EPYC, Intel Xeon).", "r²SCAN+rVV10 relaxation of the stack in our DFT code, 16 runs (174 atoms): 50 to 188 s each on 16 vCPUs (AMD EPYC, Intel Xeon)."]}